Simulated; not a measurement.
{"formula": "BaMnSe3", "space_group": "C2/c", "property": "phonon spectrum", "method": {"name": "harmonic phonons by finite displacements in r²SCAN+rVV10", "program": "Our DFT code for the forces and phonopy 4.13 for the interpolation, with our own scripts for the force constants and sums", "known_error": "In our tests of r²SCAN, 11 of 136 crystals with a measured structure had an imaginary mode, and in 7 crystals whose lowest mode was at 20i to 73i cm⁻¹, VASP's lay within 9 cm⁻¹ of it."}, "notes": ["The force constants are from frozen waves at 6 distinct wavevectors, on a superlattice that is at least 12 Å across. The softest waves were calculated again with more k-points.", "The band gap in r²SCAN+rVV10 is too small for Born charges, so the LO–TO splitting is left out near Γ, and the top of each band of modes may be too low. So may the highest frequency, and any gap between the bands may be too wide or not be real.", "The zone's boundary is listed only where a wave doubles the cell.", "r²SCAN can invent an imaginary mode in a magnetic metal: in our test it gave a stable ferromagnet (hcp Co) a large one, in two programs.", "The k-points can move a metal's low modes far: in our tests a denser mesh raised one by half in one metal, and made a large imaginary one real in another.", "The dispersion's lines are in the reciprocal axes of the conventional cell, and run from Γ up to the wave that doubles the primitive cell. A point with * is interpolated, which is least sure for the lowest branches, and can make a real mode imaginary. Without the LO–TO splitting, its longitudinal modes may be too low at ζ = 0, and any interpolated point is less sure.", "A negative frequency is an imaginary one.", "Wavevectors q are in the reciprocal axes of the conventional cell. After ≡ comes the shortest equivalent one.", "The remaining notes are on the crystal's structure and ground state.", "r²SCAN+rVV10 can choose the wrong magnetic order, or give one to a crystal that really has none."], "caution": "Some of these results are doubtful; see the notes after them.", "structure": {"cell": {"a": 6.941, "b": 11.936, "c": 6.115, "beta": 97.02}, "sites": [["Ba", "4e", 0, 0.3297, 0.25], ["Mn", "4a", 0, 0, 0], ["Se", "4e", 0, 0.8345, 0.25], ["Se", "8f", 0.2476, 0.0797, 0.2839]], "relaxed_in": "r²SCAN+rVV10", "starting_structure": "a calculated one from the Alexandria database"}, "values": {"has_imaginary_modes": true, "most_imaginary_frequency_cm-1": -15, "most_imaginary_at": "q = (1, 0, 0) ≡ (0, 1, 0)", "highest_frequency_cm-1": 275, "optical_frequencies_at_gamma_cm-1": [42, 44, 53, 53, 63, 69, 73, 82, 104, 110, 110, 111, 116, 118, 121, 130, 142, 157, 157, 169, 177, 190, 194, 204, 252, 263, 274], "frequencies_at_zone_boundary_cm-1": {"q = (1, 0, 0) ≡ (0, 1, 0)": [-15, 39, 39, 47, 56, 66, 75, 79, 82, 84, 93, 104, 107, 111, 115, 115, 118, 123, 129, 129, 154, 160, 166, 176, 186, 190, 204, 251, 261, 270], "q = (0, 0, 1/2)": [22, 22, 30, 30, 59, 59, 64, 64, 69, 69, 73, 73, 104, 104, 128, 128, 132, 132, 136, 136, 146, 146, 178, 178, 231, 231, 241, 241, 263, 263], "q = (1/2, 1/2, 0)": [25, 42, 44, 46, 52, 64, 70, 74, 81, 85, 90, 105, 108, 110, 113, 114, 121, 122, 130, 131, 154, 160, 171, 177, 184, 194, 204, 251, 262, 272], "q = (1, 0, 1/2) ≡ (0, 1, 1/2)": [34, 34, 59, 59, 64, 64, 69, 69, 79, 79, 86, 86, 97, 97, 123, 123, 132, 132, 142, 142, 147, 147, 172, 172, 225, 225, 236, 236, 252, 252], "q = (1/2, 1/2, 1/2)": [37, 40, 51, 54, 58, 60, 66, 75, 76, 82, 84, 87, 100, 100, 122, 123, 133, 135, 137, 140, 148, 152, 172, 172, 226, 228, 237, 245, 248, 250]}, "dispersion_cm-1": {"(ζ, 0, 0)": {"ζ = 0": [0, 0, 0, 42, 44, 53, 53, 63, 69, 73, 81, 104, 110, 110, 111, 116, 118, 121, 130, 142, 157, 157, 169, 177, 190, 194, 204, 252, 263, 274], "ζ = 1/2*": [25, 43, 46, 50, 58, 59, 73, 75, 75, 78, 92, 107, 109, 109, 113, 117, 119, 121, 129, 130, 157, 159, 170, 177, 183, 194, 204, 253, 262, 270], "ζ = 1": [-15, 39, 39, 47, 56, 66, 75, 79, 82, 84, 93, 104, 107, 111, 115, 115, 118, 123, 129, 129, 154, 160, 166, 176, 186, 190, 204, 251, 261, 270]}, "(0, ζ, 0)": {"ζ = 0": [0, 0, 0, 42, 44, 53, 53, 63, 69, 73, 81, 104, 110, 110, 111, 116, 118, 121, 130, 142, 157, 157, 169, 177, 190, 194, 204, 252, 263, 274], "ζ = 1/2*": [-11, 27, 40, 45, 51, 59, 61, 69, 76, 80, 83, 107, 111, 111, 111, 112, 121, 124, 130, 133, 155, 161, 167, 177, 189, 190, 204, 254, 262, 271], "ζ = 1": [-15, 39, 39, 47, 56, 66, 75, 79, 82, 84, 93, 104, 107, 111, 115, 115, 118, 123, 129, 129, 154, 160, 166, 176, 186, 190, 204, 251, 261, 270]}, "(0, 0, ζ)": {"ζ = 0": [0, 0, 0, 42, 44, 53, 53, 63, 69, 73, 81, 104, 110, 110, 111, 116, 118, 121, 130, 142, 157, 157, 169, 177, 190, 194, 204, 252, 263, 274], "ζ = 5/24*": [-9, 6, 39, 40, 51, 54, 56, 63, 67, 73, 79, 87, 91, 120, 120, 121, 121, 129, 133, 135, 151, 156, 171, 185, 196, 206, 224, 249, 260, 275], "ζ = 1/4*": [-8, 7, 38, 44, 51, 55, 61, 63, 66, 73, 80, 84, 86, 120, 122, 122, 123, 130, 132, 137, 149, 154, 173, 184, 201, 211, 230, 248, 259, 275], "ζ = 1/2": [22, 22, 30, 30, 59, 59, 64, 64, 69, 69, 73, 73, 104, 104, 128, 128, 132, 132, 136, 136, 146, 146, 178, 178, 231, 231, 241, 241, 263, 263]}}, "density_of_states": {"bin_width_cm-1": 20, "percent_of_modes": [1, 5, 11, 16, 9, 9, 15, 7, 6, 4, 4, 4, 6, 4], "percent_imaginary": 0.1}, "mean_frequency_cm-1": null, "zero_point_energy_meV_per_atom": null, "vibrational_entropy_J_per_K_mol_atoms": null, "isochoric_heat_capacity_J_per_K_mol_atoms": null}, "ground_state": {"method": "r²SCAN+rVV10", "program": "our DFT code", "energy_above_hull_meV_per_atom": 26, "magnetic_order": "antiferromagnetic"}, "notes_on_the_results": {"notes": ["With so small a gap the electrons are smeared by 0.15 eV, as a metal's are, which can put some of them across it.", "There are imaginary modes at 1 of the 6 wavevectors that were calculated. The lowest calculated mode is 15i cm⁻¹ at the zone-boundary point q = (1, 0, 0) ≡ (0, 1, 0). It has 77% of its kinetic energy on Se and 14% on Mn, and moves the atoms mostly along c. Se moves furthest. So the crystal, as calculated, would probably distort at 0 K, unless zero-point motion prevents it. Heat can make such a structure stable, which harmonic phonons can't show.", "The sums over the modes don't count as values, since they need every mode to be real. With every imaginary mode, which is 0.1% of all, taken as a real one of the same size, the sums over the zone give a mean frequency of 126 cm⁻¹, a zero-point energy of 23.4 meV per atom, and at 298 K an entropy of 42.0 and a heat capacity of 24.0 J/(K·mol of atoms).", "It's calculated as a metal, without LO–TO splitting, so if the real crystal has a gap, the top of each band of modes may be too low.", "The forces are those of its calculated antiferromagnetic order at 0 K.", "The remaining notes are on the crystal's structure and ground state.", "The crystal's relaxation began in space group C2/m with 10 atoms in the primitive cell, and didn't keep that symmetry.", "Calculated moments can open a gap as narrow as this crystal's in one that is really a metal, as r²SCAN's do in TaSe₂, though a real gap may also be wider."]}, "run_times": {"this_property": ["Our DFT code, r²SCAN+rVV10 single point, 99 runs (spin-polarised): from 44 s (20 atoms, 128 k-points) to 5.9 min (40 atoms, 160 k-points) on 16 vCPUs (AMD EPYC), summing to 4.2 h.", "phonopy, phonon spectrum and thermal properties from given force constants (10 atoms): 1 s on 4 vCPUs (AMD EPYC).", "phonopy, phonon density of states from given force constants (10 atoms): 2 s on 4 vCPUs (AMD EPYC).", "phonopy, phonon dispersion from given force constants (10 atoms): 1 s on 4 vCPUs (AMD EPYC).", "Together these used 68 vCPU-hours."]}}